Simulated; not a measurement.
{"formula": "MgPd3B", "space_group": "P4/mbm", "property": "plasma frequency and Fermi velocity", "method": {"name": "r²SCAN", "program": "The DFT code and BoltzTraP2 26.3.1", "known_error": "In our tests on 28 metals, its plasma frequencies missed the measured ones by 13% in the median and were mostly too high, most of all in the magnets Fe and FeSn, at 1.7 and 2.6 times the measured."}, "notes": ["BoltzTraP2 interpolated the bands from 150 irreducible k-points. The sums over the Fermi surface are at 300 K, without spin–orbit coupling. The plasma frequency is Drude's, unscreened. All electrons are taken to have one mean free path λ, which isn't calculated. Correlations that make electrons heavier are left out."], "structure": {"cell": {"a": 5.724, "c": 4.319}, "sites": [["Mg", "2c", 0, 0.5, 0.5], ["Pd", "2b", 0, 0, 0.5], ["Pd", "4g", 0.195, 0.695, 0], ["B", "2a", 0, 0, 0]], "relaxed_in": "r²SCAN", "starting_structure": "a calculated one from the Alexandria database"}, "values": {"plasma_frequency_eV": 4.0, "rms_fermi_velocity_1e5_m_per_s": 4.9, "resistivity_times_mean_free_path_1e-16_ohm_m2": 16.5, "lowest_plasma_frequency_eV": 3.83, "highest_plasma_frequency_eV": 4.08, "resistivity_times_mean_free_path_along_best_axis_1e-16_ohm_m2": 16.4, "resistivity_times_mean_free_path_along_worst_axis_1e-16_ohm_m2": 16.7}, "ground_state": {"method": "r²SCAN", "program": "dft", "energy_above_hull_meV_per_atom": 76, "magnetic_order": "none"}, "notes_on_the_results": {"notes": ["The plasma frequency is 4.08 eV in the ab plane and 3.83 along c, with a root mean square of 4.00. On their own k-mesh, these sums have 0.36 states per eV and atom at the Fermi level.", "The resistivity times λ is 16.4 × 10⁻¹⁶ Ω m² in the ab plane and 16.7 along c, with a harmonic mean of 16.5."]}, "run_times": {"this_property": ["r²SCAN single point with band energies (10 atoms, 300 k-points, bands at 64 k-points): 23 s on 4 vCPUs (Intel Xeon).", "r²SCAN single point with band energies, 2 runs (10 atoms, 300 k-points): 9 s (bands at 150 k-points) and 13 s (bands at 320 k-points) on 16 vCPUs (Intel Xeon).", "BoltzTraP2, band interpolation and Boltzmann transport, 2 runs (10 atoms, 4 bands): 5 s (150 irreducible k-points) and 8 s (64 irreducible k-points) on 4 vCPUs (AMD EPYC).", "Together these used 8.3 vCPU-minutes."]}}